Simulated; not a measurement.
{"formula": "TaNb2Sn", "space_group": "P4/mmm", "property": "orbital make-up of the electronic states", "method": {"name": "r²SCAN, with Löwdin's projections of the states", "program": "our DFT code", "known_error": "In our tests on 61 crystals, our DFT code and VASP agreed within 0.05 eV on a centre and 1 point on a share nine times in ten, but another choice of orbitals often changes a share by 10 to 60% of itself, and typically moves a centre by 0.1 eV, or by 0.3 for an early metal's d and 0.7 for a metal's p."}, "notes": ["Our DFT code projects the states on free atoms' orbitals, made orthogonal by Löwdin's method, and our own script averages over energy, so counts and shares are approximate.", "A shell's centre is the mean energy of the middle 80% of its filled states, over all its element's atoms, and its marks are the means around their 10% and 90% points. Its count includes its share of the bonds, so a formally empty shell has one too.", "Energies are from the Fermi level, and states are counted down to −17 eV. A shell may have gaps between its marks, so its centre is a mean and needn't be a level. Weight in a distant band can pull a mark far out, and the centre too.", "Densities of states are of both spins, and are converged to about 5%, except beside narrow peaks and in dips. Those at the Fermi level are averaged over about 0.1 eV, so beside a steep edge they take in its tail.", "The rest of the states lies in shells that aren't named, such as most elements' outer s, or in no orbital, as between the atoms. Most metals' empty p shells aren't projected on, so their neighbours' counts and shares take in part of that weight.", "These states are calculated without spin–orbit coupling, which would split Sn 5p and Ta 5d."], "caution": "The crystal's structure or ground state is in some doubt; see the notes after the results.", "values": {"filled_shells": {"Ta 5d": {"electrons_per_atom": 4.0, "centre_eV": -1.94, "lower_mark_eV": -3.8, "upper_mark_eV": -0.7}, "Nb 4d": {"electrons_per_atom": 4.3, "centre_eV": -2.14, "lower_mark_eV": -4.7, "upper_mark_eV": -0.5}, "Sn 5s": {"electrons_per_atom": 1.2, "centre_eV": -8.48, "lower_mark_eV": -9.9, "upper_mark_eV": -5.1}, "Sn 5p": {"electrons_per_atom": 2.8, "centre_eV": -3.4, "lower_mark_eV": -5.9, "upper_mark_eV": -1.1}}, "states_at_the_fermi_level_per_eV_per_atom": 0.69, "mean_states_per_eV_per_atom_in_ranges_from_the_fermi_level": {"−1.5 to 0 eV": 0.91, "−0.3 to 0 eV": 0.75, "0 to 0.3 eV": 0.58, "0 to 1.5 eV": 0.74}, "shares_at_the_fermi_level_percent": {"Nb 4d": 66, "Ta 5d": 18, "Sn 5p": 3, "Sn 5s": 1, "the rest": 12}, "states_at_the_fermi_level_per_eV_per_atom_of_its_element": {"Ta 5d": 0.49, "Nb 4d": 0.91, "Sn 5s": 0.029, "Sn 5p": 0.09}}, "structure": {"cell": {"a": 3.499, "c": 6.136}, "sites": [["Ta", "1a", 0, 0, 0], ["Nb", "2h", 0.5, 0.5, 0.2418], ["Sn", "1b", 0, 0, 0.5]], "relaxed_in": "r²SCAN", "starting_structure": "a calculated one from the Alexandria database"}, "ground_state": {"method": "r²SCAN", "program": "our DFT code", "energy_above_hull_meV_per_atom": 58, "magnetic_order": "none"}, "notes_on_the_results": {"notes": ["Within 1.5 eV of the Fermi level the density of states, per eV and atom and averaged over about 0.1 eV, is highest (1.45) at −1.20 eV. It stays above half of that from −2.63 to −0.78 eV, which reaches beyond those 1.5 eV. Within 1.5 eV of the Fermi level it is lowest (0.51) at −0.55 eV.", "The remaining notes are on the crystal's structure and ground state.", "The crystal lies 58 meV per atom above another structure of this formula, one from OQMD in space group P4_2/mmc."]}, "run_times": {"this_property": ["Our DFT code, r²SCAN single point with density of states (4 atoms, 600 k-points, 3,971-point k-mesh for the density of states): 43 s on 4 vCPUs (Intel Xeon)."]}}